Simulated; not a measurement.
{"formula": "La2HgC2", "space_group": "C2/c", "property": "band gap", "method": {"name": "HSE06, without phonons or spin–orbit coupling", "program": "dft", "known_error": "In our tests HSE06 closed several narrow gaps, of up to 0.3 eV, and an optical one of 0.75 eV. A zero can also be false where the real crystal has a lower symmetry."}, "values": {"band_gap_eV": 0.0, "band_gap_with_spin_orbit_eV": null}, "structure": {"cell": {"a": 16.604, "b": 4.222, "c": 7.119, "beta": 114.87}, "sites": [["La", "8f", 0.1512, 0.1749, 0.0896], ["Hg", "4e", 0, 0.3809, 0.25], ["C", "8f", 0.2259, 0.3671, 0.5139]], "relaxed_in": "r²SCAN", "starting_structure": "a calculated one from the Alexandria database"}, "ground_state": {"method": "r²SCAN", "program": "dft", "energy_above_hull_meV_per_atom": 0, "band_gap_eV": 0.0, "band_gap_with_spin_orbit_eV": 0.0, "magnetic_order": "none"}, "notes_on_the_results": {"notes": ["HSE06 with spin–orbit coupling wasn't run, since so plain a metal would have no gap with it either."]}, "run_times": {"this_property": ["HSE06 single point with band energies (10 atoms, 80 k-points, bands at 13 k-points): 15 s on 16 vCPUs (AMD EPYC)."]}}